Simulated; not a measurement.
{"formula": "RuP2", "space_group": "Pnnm", "property": "point defect", "of": {"defect": "C on P's site"}, "method": {"name": "HSE06 supercell at one k-point, with the atoms held where r²SCAN left them after a search in PBEsol, and corrected for its size", "program": "VASP 6.6.1, with our DFT code for the band gap and the permittivities, and pydefect 0.10.1 for the correction", "known_error": "Only two deep acceptors' levels were checked, which were 0.06 and 0.13 eV deeper than measured."}, "notes": ["Charges from +3 to −1 were calculated, in a supercell of 48 atoms whose images lie 9.7 Å apart. There, at one mean-value k-point, away from Γ, VASP relaxed twelve defect structures with PBEsol, and then, with r²SCAN, the best at each charge that the defect held. A relaxation stops, often at its first step in the second functional, once it is predicted to gain under 4 meV more in the first or 8 meV in the second, and that gain is counted. One that runs out of steps may have up to 50 meV left. The size correction (after Kumagai and Oba) uses a static permittivity of 26 to 33 by axis.", "Only the nearest neighbours are listed, so longer bonds may be left out."], "caution": "Some of these results are doubtful; see the notes after them.", "values": {"host_band_gap_eV": 1.06}, "structure": {"cell": {"a": 5.116, "b": 5.902, "c": 2.896}, "sites": [["Ru", "2a", 0, 0, 0], ["P", "4g", 0.1628, 0.3736, 0]], "relaxed_in": "r²SCAN", "starting_structure": "a measured one from the Crystallography Open Database"}, "ground_state": {"method": "r²SCAN", "program": "our DFT code", "energy_above_hull_meV_per_atom": 0, "magnetic_order": "none"}, "notes_on_the_results": {"notes": ["VASP then ran HSE06 on three of the defect's structures and on the perfect cell, with the atoms held. Those are the states that were stable in r²SCAN or might become so, and the hybrid hasn't tested any other charge. The valence-band top is the perfect cell's highest level, moved by r²SCAN's step from its k-point to the true top, and the gap of 1.1 eV is HSE06's by our DFT code.", "As the Fermi level rises through the gap, the defect's charge seems to go from +1 to −1. (+1/−1) isn't settled: at a charge of 0, not every starting structure settled in the search for a distortion that traps its electron. Whatever that state's energy, the charges +1 and −1 cross 0.80 eV above the valence-band top and 0.26 eV below the conduction-band bottom, so the donor level is at least that deep. The charge of −1 may not be stable at all, since the state at a charge of 0 may lie lower.", "Counting from the valence-band top, the study from r²SCAN's energies, in the same gap, has (+1/−1) unsettled at 0.71 eV.", "At a charge of −1, it has 1 P at 1.88 Å and 3 Ru at 2.29 to 2.33 Å, where P had 1 P at 2.24 Å and 3 Ru at 2.37 Å. At a charge of +1, it has 1 P at 1.82 Å and 2 Ru at 2.03 Å, where P had 1 P at 2.24 Å and 3 Ru at 2.37 Å (of which 1 Ru is now 3.22 Å away), and lies 0.8 Å off the site.", "Not every starting structure settled in the search for a distortion that traps an electron at a charge of +1, so a lower state at a charge of 0 may have been missed.", "The remaining notes are on the crystal's structure and ground state.", "At its size, the gap in r²SCAN is typically 20 to 40% too narrow, by our tests, and can be under half the real one."]}, "run_times": {"this_property": ["Our DFT code, r²SCAN single point (6 atoms, 108 k-points): 4 s on 4 vCPUs (AMD EPYC).", "Our DFT code, HSE06 single point with band energies (6 atoms, 250 k-points, bands at 5 k-points): 52 s on 16 vCPUs (AMD EPYC).", "Our DFT code, r²SCAN single point with band energies (6 atoms, 250 k-points, bands at 4 k-points): 5 s on 4 vCPUs (AMD EPYC).", "Our DFT code, r²SCAN DFPT Γ-point phonons, permittivity and Born charges with their ground state (6 atoms, 270 k-points, further k-points of its own for the field's response): 18 s on 16 vCPUs (AMD EPYC).", "pydefect, finite-size charge corrections, 16 runs: 2 to 5 s each on 4 vCPUs, summing to 43 s.", "Its runs, timed or not, include those on the perfect crystal, and the semilocal search for the defect's structures."]}}